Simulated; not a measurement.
{"step": "Cu(C2H5)* → Cu(C2H4)* + H*", "face": "θ-CuAl₂(001)", "about": "Part of a network of reactions for the thermal atomic layer deposition of CuAl2 on itself. The slab was cut from the crystal at rev-vdW-DF2's lattice (a = 6.044, c = 4.870 Å), and is 7.1 Å thick, with its lowest 55% of atoms held and Al outermost. In rev-vdW-DF2 it had the lowest surface energy of 29 endings of 9 low-index faces that aren't polar, each in its smallest cell, at chemical potentials midway between those of the film's equilibria with its two neighbouring solids. In rev-vdW-DF2's tests of this slab with Cl, CO and an adatom, a finer k-mesh than the energies' moved an energy of adsorption by up to 0.07 eV (5.8%), a wider cell (where the site was the same) by 0.02 eV (1.8%), and more held layers by 0.10 eV (8.0%), where the percentages are of those energies' mean size. The film is taken to be this form of the crystal, though it may grow in another, or be amorphous.", "method": "Plane-wave PAW DFT in our DFT code. rev-vdW-DF2 made the structures and vibrations, from starts that learned potentials proposed, and r²SCAN+rVV10, optB88-vdW and RPBE are single points on those structures. optB88-vdW is close kin to rev-vdW-DF2, so their agreement shows little, and RPBE has no dispersion, so it binds large fragments too weakly. A star marks what is adsorbed. Each fragment is alone in its cell on a clean face, where a film that grows is crowded and rough. Energies are electronic, with no zero-point energy unless they say so. The slab is Al64Cu24, with its lowest 48 atoms held, in a cell of 1.46 nm² by 25 Å, with a dipole correction. Its k-mesh is 3×3 for structures and 3×3 for energies, which are extrapolated from a Gaussian smearing of 0.2 eV. Each energy had a search for lower electronic states. rev-vdW-DF2's also tested for a magnet, and the other methods have spin only where it found one. Wavenumbers are with the slab held still, so by the reduced mass the stretch of a bond to one of its atoms is too low, by up to about half where that atom is much the lighter. Reactants and products are each at their lowest found, and apart, from runs that aren't among those timed here. Atoms count as bonded within 1.22 times the sum of their covalent radii plus 0.1 Å, and hollows of different stacking aren't told apart.", "search": "The learned potential PET-MAD began 18 scans and 40 guesses with the bonds half made, and refined the lowest, which it also tried at 24 other places. Another learned potential climbed from 32 copies of the lowest tops. DFT tried 3 of the lowest paths, and a lower one may exist. Moves between sites and conformers are taken to be faster than the step. One calculator jumped between all these structures, which is the likely cause of any warning on its trajectory's energy.", "known_errors": ["Against 15 barriers of small molecules on Ru, Rh, Ir and NiAl, derived from measurements (three are those of functionals that match molecular beams, one of them RPBE), the mean absolute error was 0.41 eV (46% of the mean size) in rev-vdW-DF2, 0.50 (55%) in r²SCAN+rVV10, 0.35 (39%) in optB88-vdW and 0.16 (18%) in RPBE. On average rev-vdW-DF2 put the 7 from the gas 0.56 eV (77%) too low, the 5 splittings on the surface 0.29 eV (31%) too low and the 3 recombinations 0.28 eV (22%) too high. In rev-vdW-DF2, 29 differences between them of over 0.2 eV (0.87 on average) were 58% off, and 86% had the right sign. So rev-vdW-DF2 missed our pass mark (0.2 eV and 25%, with differences under 50% off and 85% right in sign). RPBE met it. Trends between faces are barely tested. No measured case had a halogen, a precursor or a large ligand, or was on Mo or a silicide.", "In all 26 whole reactions that were checked against tabulated enthalpies (of metal halides, carbonyls and RuO₄), all four methods put the way from the gaseous precursor to the film too far uphill, by a mean 1.6 to 1.9 eV a molecule (47% to 57% of the mean size). Their spread doesn't show this error, and how it's shared among the steps is unknown.", "A random 162 steps were searched again on PET-MAD alone, about three times as hard and from another seed. In rev-vdW-DF2 its top was over 0.1 eV lower (about 14% of a typical barrier) in 24, and that much higher in 11. Only 10 of the lower ones were converged saddles that lead to the products, and those were at most 0.5 eV lower.", "As a test of the program alone, VASP made r²SCAN+rVV10 single points on the same structures for 1099 steps of smaller fragments without spin. Its barriers differed from our DFT code's by a mean 0.004 eV (0.6% of their mean size), and by at most 0.03."], "outcome": "The top is a saddle that was converged on DFT's forces, with a negative curvature along its mode. DFT relaxations from its two sides gave the structures before and after it. Those could stop at 0.05 eV/Å, so either may be a shelf and no true minimum.", "top_above_the_reactants_eV": {"rev-vdW-DF2": 0.83, "r²SCAN+rVV10": 0.71, "optB88-vdW": 0.9, "RPBE": 0.97, "range": "0.26 eV, 30% of their mean size (0.19 eV without RPBE)"}, "reaction_energy_eV": {"rev-vdW-DF2": 0.25, "r²SCAN+rVV10": 0.23, "optB88-vdW": 0.23, "RPBE": 0.36, "range": "0.13 eV, 49% of their mean size (0.02 eV without RPBE)", "signs": "agree"}, "rates": {"about": "By transition-state theory, at kT/h over the highest in free energy of the top and the two sides, with no tunnelling, diffusion or count of equivalent paths. Where two fragments meet, a constant is per site, and is to be multiplied by both coverages. The adsorbate's atoms vibrate harmonically on a rigid slab, with imaginary modes and those under 50 cm⁻¹ raised to that, which understates the entropy of what is loosely bound.", "°C": [200, 300, 400], "forward": {"rev-vdW-DF2_zero_point_change_to_the_top_eV": -0.13, "rev-vdW-DF2_prefactor_over_the_top_at_300_°C_per_s": "1.8e+12", "log10_rate_constant_per_s": {"rev-vdW-DF2": [4.8, 6.1, 7.1], "r²SCAN+rVV10": [6.0, 7.1, 7.9], "optB88-vdW": [3.9, 5.4, 6.5], "RPBE": [3.2, 4.8, 5.9], "range": [2.8, 2.3, 2.0], "range_without_RPBE": [2.1, 1.7, 1.4]}}, "backward": {"rev-vdW-DF2_zero_point_change_to_the_top_eV": 0.0, "rev-vdW-DF2_prefactor_over_the_top_at_300_°C_per_s": "3.5e+12", "log10_rate_constant_per_s": {"rev-vdW-DF2": [6.5, 7.5, 8.3], "r²SCAN+rVV10": [7.5, 8.4, 9.0], "optB88-vdW": [5.4, 6.6, 7.5], "RPBE": [6.1, 7.2, 8.0], "range": [2.1, 1.8, 1.5], "range_without_RPBE": [2.1, 1.8, 1.5]}}}, "in_rev-vdW-DF2": {"apart": {"Cu(C2H5)*": "Cu to 4 Al and 1 Cu", "Cu(C2H4)*": "Cu to 4 Al and 1 Cu", "H*": "H to 1 Al"}, "along_the_path": {"before": {"eV_against_the_top_on_the_structures_mesh": -0.82, "parting_C5–H7_Å": 1.1, "bonded": "Cu to 4 Al and 1 Cu"}, "top": {"eV_against_the_top_on_the_structures_mesh": 0.0, "parting_C5–H7_Å": 1.52, "bonded": "Cu to 4 Al and 1 Cu"}, "after": {"eV_against_the_top_on_the_structures_mesh": -0.51, "parting_C5–H7_Å": 2.64, "bonded": "Cu to 4 Al and 1 Cu; H to 1 Al"}}, "at_the_top": {"bonds_to_the_slab_Å": {"Cu1–Cu(s)": [2.36], "Cu1–Al(s)": [2.51, 2.58, 2.62, 2.64]}, "own_bonds_Å": {"Cu1–C2": 2.03, "C2–H3": 1.09, "C2–H4": 1.09, "Cu1–C5": 2.11, "C2–C5": 1.44, "C5–H6": 1.09, "Cu1–H7": 1.65, "C5–H8": 1.09}, "bader_charge_e": -0.82, "bader_charges_e": {"Cu1": -0.48, "C2": -0.17, "H3": 0.03, "H4": 0.03, "C5": -0.09, "H6": 0.05, "H7": -0.25, "H8": 0.05}, "work_function_eV": {"clean": 4.06, "with_it": 3.75}, "d_band_centre_of_the_bonded_atoms_when_clean_eV": -3.8, "largest_move_of_a_slab_atom_Å": 0.12, "wavenumbers_cm-1": "981i 55 64 97 116 123 164 381 460 493 703 813 838 1034 1089 1173 1211 1404 1439 1508 3009 3046 3089 3135", "structure_Å": "Cu1 0.00 0.00 1.28; C2 -0.71 -0.43 3.13; H3 -1.65 0.09 3.32; H4 -0.72 -1.50 3.30; C5 0.52 0.30 3.30; H6 0.47 1.32 3.68; H7 1.26 0.74 2.05; H8 1.39 -0.26 3.66; Cu(s) 0.05 0.01 -1.08; Al(s) -2.02 -0.93 0.12; Al(s) -0.97 2.11 0.06; Al(s) 1.01 -2.11 0.06; Al(s) 2.10 0.95 0.12"}}, "run_times": ["a search for a fragment's poses with the learned potential PET-MAD (96 atoms): 891 s on 16 vCPUs (AMD EPYC).", "a search for a step's saddles with the learned potential PET-MAD (96 atoms): 1,367 s on 16 vCPUs (AMD EPYC).", "rev-vdW-DF2 search for a saddle and its ends in our DFT code, with the learned potential PET-MAD choosing the steps, 2 runs (96 atoms): 1,373 to 1,592 s each on 16 vCPUs (AMD EPYC).", "rev-vdW-DF2 relaxation of a slab in our DFT code (88 atoms): 45 s on 16 vCPUs (AMD EPYC).", "rev-vdW-DF2 single point on a slab in our DFT code, with a search for lower electronic states, 3 runs (88 to 96 atoms): 29 to 257 s each on 16 vCPUs (AMD EPYC).", "r²SCAN+rVV10 single point on a slab in our DFT code, with a search for lower electronic states, 2 runs (88 to 96 atoms): 112 to 144 s each on 16 vCPUs (AMD EPYC).", "optB88-vdW single point on a slab in our DFT code, with a search for lower electronic states, 2 runs (88 to 96 atoms): 32 to 49 s each on 16 vCPUs (AMD EPYC).", "RPBE single point on a slab in our DFT code, with a search for lower electronic states, 2 runs (88 to 96 atoms): 34 to 61 s each on 16 vCPUs (AMD EPYC).", "searches for saddles and their ends with a learned potential, and not DFT (96 atoms): 21 s on one shared H100.", "rev-vdW-DF2 force constants of an adsorbate by finite differences in our DFT code, 2 runs (96 atoms): 713 to 1,479 s each on 16 vCPUs (AMD EPYC, Intel Xeon)."]}